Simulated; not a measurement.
{"formula": "AgAuIn2O4", "space_group": "P-6m2", "property": "point defect", "of": {"defect": "In on Ag's site"}, "method": {"name": "HSE06 supercell at one k-point, with the atoms held where r²SCAN left them after a search in PBEsol, and corrected for its size", "program": "VASP 6.6.1, with our DFT code for the band gap and the permittivities, and pydefect 0.10.1 for the correction", "known_error": "This sort of defect wasn't checked systematically, but donors' levels deeper than 0.1 eV were 0.3 eV from measured ones on average, and anion vacancies' 0.5 eV; those tests had no host whose gap r²SCAN closes."}, "notes": ["Only the nearest neighbours are listed, so longer bonds may be left out.", "The remaining notes are on the crystal's structure and ground state.", "r²SCAN puts Cu's and Ag's filled d levels too high, so such a compound's gap is typically 0.8 to 1.5 eV too narrow, and can close."], "caution": "Some of these results are doubtful; see the notes after them.", "structure": {"cell": {"a": 3.301, "c": 12.506}, "sites": [["Ag", "1a", 0, 0, 0], ["Au", "1d", "1/3", "2/3", 0.5], ["In", "2i", "2/3", "1/3", 0.2519], ["O", "2g", 0, 0, 0.1667], ["O", "2h", "1/3", "2/3", 0.336]], "relaxed_in": "r²SCAN", "starting_structure": "a calculated one from the Open Quantum Materials Database"}, "values": {"host_band_gap_eV": 0.73, "stable_charges": [0], "further_charges_may_be_stable": true, "transition_levels": []}, "ground_state": {"method": "r²SCAN", "program": "our DFT code", "energy_above_hull_meV_per_atom": 19, "magnetic_order": "none"}, "notes_on_the_results": {"notes": ["Charges from +2 to 0 were calculated, in a supercell of 72 atoms whose images lie 9.9 Å apart. There, at one mean-value k-point, away from Γ, VASP relaxed seven defect structures with PBEsol, and then, with r²SCAN, the best at each charge that the defect held. A relaxation stops, often at its first step in the second functional, once it is predicted to gain under 4 meV more in the first or 8 meV in the second, and that gain is counted. One that runs out of steps may have up to 50 meV left. The size correction (after Kumagai and Oba) uses a static permittivity of 7.4 to 8.8 by axis, from our DFT code's perturbation theory with r²SCAN. That functional gives this crystal next to no gap, so the permittivity is a rough one, from a coarse k-mesh that avoids the points of high symmetry, and with the response to a field in HSE06.", "VASP then ran HSE06 on one of the defect's structures and on the perfect cell, with the atoms held. Those are the states that were stable in r²SCAN or might become so, and the hybrid hasn't tested any other charge. The valence-band top is the perfect cell's highest level, moved by r²SCAN's step from its k-point to the true top, and the gap of 0.7 eV is HSE06's by our DFT code. Spin–orbit coupling is left out, and may narrow that gap by up to a few tenths of an eV.", "The defect is neutral at every Fermi level, with no level found in the gap. No positive state was found to be stable in the gap. No negative state was found to be stable in the gap.", "Counting from the valence-band top, the study from r²SCAN's energies, in the same gap, has no level in the gap.", "At a charge of 0, it has 2 O at 2.20 Å, where Ag had 2 O at 2.08 Å, and lies 0.7 Å off the site.", "No run was made at a negative charge, since the search stops where PBEsol shows no level of the defect's own for more electrons, so such a state isn't ruled out.", "In r²SCAN the crystal's bands meet or nearly do, so its step to the valence-band top is rough.", "The remaining notes are on the crystal's structure and ground state.", "Spin–orbit coupling takes the ground state's density of states at the Fermi level from 0.02 to 0.11 per eV per atom."]}, "run_times": {"this_property": ["Our DFT code, r²SCAN single point (8 atoms, 98 k-points): 6 s on 4 vCPUs (AMD EPYC).", "Our DFT code, HSE06 single point with band energies (8 atoms, 192 k-points, bands at 4 k-points): 58 s on 16 vCPUs (AMD EPYC).", "Our DFT code, HSE06 single point (8 atoms, 192 k-points): 23 s on 16 vCPUs (AMD EPYC).", "Our DFT code, r²SCAN single point with band energies (8 atoms, 243 k-points, bands at 4 k-points): 11 s on 4 vCPUs (AMD EPYC).", "Our DFT code, r²SCAN DFPT permittivity and Born charges with their ground state (8 atoms, 98 k-points): 4.7 min on 4 vCPUs (AMD EPYC).", "Our DFT code, HSE06 DFPT permittivity and Born charges with their ground state (8 atoms, 98 k-points): 16 min on 16 vCPUs (AMD EPYC).", "Our DFT code, r²SCAN DFPT Γ-point phonons with their ground state (8 atoms, 98 k-points): 22 min on 4 vCPUs (AMD EPYC).", "pydefect, finite-size charge corrections, 4 runs: 2 to 4 s each on 4 vCPUs (AMD EPYC), summing to 11 s.", "Its runs, timed or not, include those on the perfect crystal, and the semilocal search for the defect's structures."]}}